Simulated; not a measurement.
{"formula": "Cu2Te2Se", "space_group": "P-1", "property": "plasma frequency and Fermi velocity", "method": {"name": "r²SCAN", "program": "The DFT code and BoltzTraP2 26.3.1", "known_error": "In our tests on 28 metals, its plasma frequencies missed the measured ones by 13% in the median and were mostly too high, most of all in the magnets Fe and FeSn, at 1.7 and 2.6 times the measured."}, "notes": ["BoltzTraP2 interpolated the bands from 1251 irreducible k-points. The sums over the Fermi surface are at 300 K, without spin–orbit coupling. The plasma frequency is Drude's, unscreened. All electrons are taken to have one mean free path λ, which isn't calculated. Correlations that make electrons heavier are left out.", "The remaining notes are on the crystal's structure and ground state.", "r²SCAN puts Cu's and Ag's filled d levels too high, so such a compound's gap is typically 0.6 to 1.1 eV too narrow, and can close."], "structure": {"cell": {"a": 4.161, "b": 7.865, "c": 8.176, "alpha": 101.17, "beta": 103.09, "gamma": 104.14}, "sites": [["Cu", "2i", 0.0576, 0.1611, 0.4738], ["Cu", "2i", 0.204, 0.7476, 0.0986], ["Te", "2i", 0.0501, 0.6234, 0.7702], ["Te", "2i", 0.4337, 0.0826, 0.2775], ["Se", "2i", 0.2607, 0.3213, 0.7698]], "relaxed_in": "r²SCAN", "starting_structure": "a calculated one from the Alexandria database"}, "values": {"plasma_frequency_eV": 2.01, "rms_fermi_velocity_1e5_m_per_s": 4.1, "resistivity_times_mean_free_path_1e-16_ohm_m2": 56.2, "lowest_plasma_frequency_eV": 0.97, "highest_plasma_frequency_eV": 3.0, "resistivity_times_mean_free_path_along_best_axis_1e-16_ohm_m2": 29.4, "resistivity_times_mean_free_path_along_worst_axis_1e-16_ohm_m2": 148}, "ground_state": {"method": "r²SCAN", "program": "dft", "energy_above_hull_meV_per_atom": 105, "magnetic_order": "none"}, "notes_on_the_results": {"notes": ["The plasma frequency is 3.00 eV at 13° from b, 1.49 at 29° from a and 0.97 at 16° from the normal to the ab plane, with a root mean square of 2.01. On their own k-mesh, these sums have 0.23 states per eV and atom at the Fermi level.", "The resistivity times λ is 29.4 × 10⁻¹⁶ Ω m² at 14° from b, 79.4 at 30° from [10−1] and 148 at 22° from the normal to the ab plane, with a harmonic mean of 56.2."]}, "run_times": {"this_property": ["r²SCAN single point with band energies, 6 runs (10 atoms, 220 k-points): from 26 s (bands at 320 k-points) to 36 s (bands at 625 k-points) on 16 vCPUs (AMD EPYC), summing to 3.2 min.", "BoltzTraP2, band interpolation and Boltzmann transport, 3 runs (10 atoms): from 3 s (5 bands, 181 irreducible k-points) to 9 s (6 bands, 1,251 irreducible k-points) on 4 vCPUs (AMD EPYC), summing to 15 s.", "Together these used 52 vCPU-minutes."]}}